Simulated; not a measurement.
{"formula": "Ti2Ru3Sb2", "space_group": "R3m", "property": "spin–orbit splittings at the band edges", "method": {"name": "r²SCAN with spin–orbit coupling", "program": "dft", "known_error": "In our tests on 11 semiconductors with no atom heavier than tellurium, r²SCAN's split-off energies were typically 5% under the measured ones (in Carrier and Wei, arXiv:cond-mat/0403409), while its gaps are usually too narrow, and its spin splittings have had only one test against measurement (Sakano et al., arXiv:1205.3005)."}, "notes": ["The bands, and so the gap, were made self-consistent with spin–orbit coupling, with no atom moved.", "Coordinates of k are in the reciprocal axes of the conventional cell."], "caution": "Some of these results are doubtful; see the notes after them.", "values": {"r²SCAN_gap_without_the_coupling_eV": 0.55, "r²SCAN_gap_with_the_coupling_eV": 0.53, "valence_top_at": "near k = (0.01, 0, 0)", "conduction_bottom_at": "zone-boundary point k = (0, 0.5, 1)", "valence_split_off_energy_eV": 0.099, "valence_spin_splitting_meV": 3, "valence_spin_splitting_coefficient_α_eV_Å": 0.11, "conduction_spin_splitting_meV": 0, "conduction_spin_splitting_coefficient_α_eV_Å": "under 0.05"}, "structure": {"cell": {"a": 4.375, "c": 21.272}, "sites": [["Ti", "3a", 0, 0, 0], ["Ti", "3a", 0, 0, 0.4925], ["Ru", "3a", 0, 0, 0.1241], ["Ru", "3a", 0, 0, 0.6186], ["Ru", "3a", 0, 0, 0.8724], ["Sb", "3a", 0, 0, 0.2528], ["Sb", "3a", 0, 0, 0.7426]], "relaxed_in": "r²SCAN", "starting_structure": "a calculated one from the Open Quantum Materials Database"}, "ground_state": {"method": "r²SCAN", "program": "dft", "energy_above_hull_meV_per_atom": 0, "magnetic_order": "none"}, "notes_on_the_results": {"notes": ["r²SCAN's gap with the coupling, 0.53 eV, is well under HSE06's with spin–orbit coupling, 1.10, which can make the spin splittings many times too large.", "Without the coupling, the valence edge at Γ has three levels within 48 meV. With it, the second pair of levels there lies 25 meV lower than the first, and the third 118 meV lower. That fits one threefold level which the crystal field has split, with a split-off energy of 99 meV, though the levels' orbitals weren't examined.", "Without the coupling, the conduction edge isn't a threefold level that lies clear of the other bands, so it gets no split-off energy.", "Spins at the valence edge: the band's two branches lie 2.9 meV apart. The edge lies 0.015 Å⁻¹ from Γ, where time reversal makes them meet, and under 1 meV higher than the band there. Near Γ they part by 2αk, with a linear coefficient α of 0.11 eV Å across [0 0 1] and next to nothing along it. The spins circle round the point at right angles to k, in Rashba's pattern. Their component along any one axis makes up at most 50% of their squared length, with each direction of k weighted by its splitting squared. Rashba's pattern makes up 100% of the spins' squared length, with the same weights.", "Spins at the conduction edge: the band's two branches lie within 1 meV of each other. Near the zone-boundary point k = (0, 0.5, 1) they have no splitting that is linear in k, or one with a coefficient under 0.05 eV Å. The fit gives about 0.029, which is too small to be resolved here.", "The remaining notes are on the crystal's structure and ground state.", "Without spin–orbit coupling, a narrow gap in r²SCAN of a compound of Sb, Te, Hg or Tl can be too wide as well as too narrow."]}, "run_times": {"this_property": ["r²SCAN+SOC single point with band energies (7 atoms, 108 k-points, with a search for the band edges over many further k-points): 22 s on 16 vCPUs (Intel Xeon)."]}}